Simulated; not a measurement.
{"material": "amorphous Co₄₉B₂₆Fe₂₅", "nominal_atomic_percent": {"B": 26.0, "Co": 49.0, "Fe": 25.0}, "how_its_cells_were_made": "The learned potential PET-OMat-S 1.0 cooled 4 melts of about 100 atoms (starting temperature 2500 to 2800 K) at 68 to 77 K/ps, with its pressure corrected to DFT's, to 45% of their starting temperature, and then to 300 K in a few ps. VASP, in r²SCAN at one k-point, with collinear spin from a ferromagnetic start, then relaxed each glass's atoms and volume at 0 K. So fast a quench leaves more disorder than a real glass has, and the composition may really crystallise or unmix.", "cell": "Number 2 of 4. One cell's values scatter about the glass's.", "atoms_in_the_cell": {"B": 26, "Co": 50, "Fe": 25}, "structure": {"method": "A learned potential's quench, relaxed in r²SCAN by VASP.", "cubic_cell_side_angstrom": 9.922, "positions_angstrom": {"B": [[6.17, 9.28, 5.6], [7.23, 2.68, 2.15], [3.1, 5.16, 5.11], [1.38, 7.27, 8.21], [3.61, 2.03, 4.32], [9.16, 9.53, 6.31], [9.9, 3.38, 4.86], [5.77, 6.71, 2.51], [4.49, 3.91, 7.35], [4.89, 0.03, 2.53], [7.77, 5.92, 9.73], [1.07, 1.03, 3.65], [4.78, 9.14, 9.25], [6.98, 4.29, 4.41], [8.22, 8.01, 3.56], [6.33, 2.15, 0.69], [3.22, 9.8, 6.82], [4.32, 7.39, 9.86], [2.95, 4.84, 0.87], [9.1, 5.14, 1.14], [9.33, 2.7, 9.09], [9.08, 9.52, 9.76], [7.65, 9.52, 0.93], [0.63, 6.88, 5.2], [2.49, 0.76, 0.6], [8.14, 4.39, 7.19]], "Co": [[2.33, 6.82, 3.94], [9.83, 3.3, 1.06], [9.51, 8.21, 8.06], [2.01, 2.83, 5.18], [6.51, 4.99, 6.1], [5.21, 0.0, 7.25], [0.2, 3.23, 7.17], [3.02, 3.08, 8.84], [7.89, 6.43, 7.66], [3.32, 8.89, 0.83], [7.69, 7.92, 9.63], [7.33, 3.97, 0.66], [3.19, 4.38, 3.05], [1.16, 4.96, 4.7], [8.17, 3.11, 5.66], [2.27, 6.63, 6.37], [9.68, 6.62, 3.36], [4.63, 1.03, 0.75], [2.47, 4.28, 6.93], [0.26, 5.85, 7.21], [6.68, 2.37, 4.06], [6.08, 8.41, 3.65], [4.04, 8.3, 5.63], [5.67, 7.43, 8.34], [7.19, 6.28, 4.04], [7.89, 9.76, 4.46], [5.08, 0.63, 4.53], [5.93, 4.56, 2.7], [0.99, 2.99, 3.1], [3.7, 8.5, 3.25], [4.74, 3.81, 0.75], [9.18, 8.6, 1.78], [1.22, 5.31, 1.97], [5.94, 2.69, 6.5], [4.77, 2.35, 2.71], [8.81, 7.67, 5.58], [8.36, 1.5, 0.53], [6.7, 0.7, 2.23], [9.24, 0.79, 8.06], [7.42, 8.83, 7.32], [7.59, 2.62, 8.23], [3.33, 0.57, 8.71], [5.88, 6.09, 0.53], [3.85, 6.46, 1.81], [2.29, 6.76, 0.02], [8.97, 4.61, 8.95], [3.76, 1.94, 6.59], [8.55, 4.19, 3.05], [9.83, 6.74, 0.05], [4.42, 5.87, 6.67]], "Fe": [[5.74, 8.51, 1.17], [3.94, 5.42, 8.94], [1.27, 8.74, 6.4], [0.31, 9.05, 4.01], [0.02, 1.31, 5.42], [6.3, 7.29, 5.99], [8.85, 5.31, 5.36], [3.35, 8.06, 8.04], [7.78, 6.63, 1.84], [4.71, 6.24, 4.26], [1.5, 7.87, 1.98], [1.6, 1.24, 7.19], [1.3, 4.58, 9.39], [8.89, 1.64, 3.19], [1.28, 9.11, 9.41], [6.63, 0.31, 9.18], [4.63, 3.74, 4.89], [2.51, 2.8, 1.28], [5.23, 2.37, 8.7], [2.89, 0.74, 2.66], [6.28, 4.72, 8.44], [2.52, 0.35, 4.97], [7.46, 1.01, 6.39], [0.64, 0.69, 1.64], [1.08, 1.75, 9.43]]}}, "density": {"method": "The volume that VASP's r²SCAN gave after the learned potential's quench.", "known_error": "Against 31 measured amorphous metals it was 3% high on average, and its root-mean-square error in a change was 9%.", "g_per_cm3": 7.86}}